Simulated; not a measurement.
{"property": "XPS core-level shifts at a defect", "host": "monoclinic HfO₂", "formula": "HfO2", "space_group": "P2_1/c", "defect": "Si on a site of Hf next to an interstitial O", "symbol": "Si_Hf–O_i(-2)", "charge": -2, "series": ["Core-level shifts of Si in monoclinic HfO₂", "Core-level shifts of the host's atoms around a guest on a site of Hf next to an interstitial O in monoclinic HfO₂"], "method": "Every value is calculated by DFT, and not measured, in the plane-wave PAW program VASP 6.6.1. The cell has 144 sites, on a lattice from r²SCAN in our DFT code, with one mean-value k-point, a cutoff of 410 eV and the PAW files Hf_sv_GW, O and Si_GW. The start is the lowest state of this charge in an earlier search of many sites, shapes and spins, in r²SCAN and HSE06. Its relaxation is in the meta-GGA r²SCAN, as a closed shell. That state's bonds, charges and core levels are used to choose at most three atoms, within 5.5 Å of the defect. On that structure, r²SCAN, the screened hybrid HSE06 and the GGA PBEsol give each one's binding energy as the difference of two total energies (ΔSCF), without and with a whole core hole. Its electron leaves the cell, the valence electrons relax, and the atoms and the other core electrons are held. The hole has no spin, and there is no spin–orbit coupling. Such an energy holds a constant of the PAW file, so only its shift is given, from a reference in the same supercell. Our own code aligns each cell with the perfect one by its far atoms' core levels, and takes out the potential of a charged defect's images, as Kumagai and Oba's point charges (Phys. Rev. B 89, 195205) in the crystal's calculated static permittivity. Bader charges are from critic2, with the smooth valence density summed in the whole density's basins, so they can differ from all-electron ones. The warm-ups start from neutral atoms' density, which in a charged cell draws a harmless warning from VASP's mixer (BRMIX).", "definitions": "A positive shift is to a higher binding energy. It's that between two peaks of one sample, with one Fermi level, in the limit of few defects. A defect that moves the Fermi level also moves all the peaks together, which isn't counted. A charged defect's own potential is counted, with no screening by free carriers or by a nearby defect of the other sign. The initial-state part is from the Kohn–Sham core level in the ground state, and the screening part is the rest, which is negative where the electrons screen the hole better than at the reference. The final state is the one that an SCF with a closed shell reached, and there are no satellites, widths or intensities. Few atoms lie beside a dilute defect, so a shift doesn't show that its peak could be seen. A small v is a vacancy.", "lab_check": "This method missed its lab check, whose mark was a mean miss of 25%. On 36 shifts of a host's atom with one or two known bonds changed, r²SCAN's mean miss was 0.63 eV, or 56% of the measured shifts' mean size (59% in HSE06 and 52% in PBEsol). Of the 34 that were measured at 0.3 eV or more, it gave 33 the right sign and 1 almost no shift, but it gave the smaller shift of Si–H in silicon the wrong sign. All are lines of O, C, Si, Ge or As, so no metal's line was checked, and none was measured at a lone defect in a bulk crystal. They are of the same bond at a surface, at an interface or in a film, where its strain, screening and charge differ. Our shift was too large in 13 of the 14 where our defect was charged (mostly O–H), and too small in 15 of the 22 where it was neutral. On 6 shifts between two forms of a guest, mostly in heavily doped or implanted samples, r²SCAN's mean miss was 2.55 eV (89%), with every sign right. Most of that miss is from two shifts in SiO₂ between forms of opposite charge, which it made about 2.5 times too large.", "known_error": "In our tests in r²SCAN, a cell about twice as large moved 35 shifts at 16 charged defects by a mean 0.02 eV (1.5% of their mean size) and at most 0.08, and 12 shifts at 6 neutral ones by a mean 0.04 eV (6%) and at most 0.15, at a deep defect in silicon. A cutoff of 600 eV with harder PAW files for the light elements moved 20 shifts by a mean 0.01 eV (0.7%). Like atoms' core levels in the perfect cells differ by up to 0.04 eV, and mostly by under 0.01, so a shift of under 0.1 eV means little. Searching 61 defects again, with three times the random moves, found a lower state at 7 of their 183 stable charges (4%).", "notes": ["In our tests on a few gas molecules, the frozen core of this PAW file for Si made Si 2p shifts about 10% larger than all-electron ΔSCF's in PySCF with bonds to F or Cl, and about 20% with bonds to O.", "In our tests on a few gas molecules, this PAW file for Hf, with its frozen core, made Hf 4f shifts from the HfO₂ molecule's line about 0.3 eV (19%) larger than all-electron ΔSCF's in PySCF."], "lines": [{"line": "Si 2p", "atom": "Si3", "which": "the defect's own Si", "neighbours_in_r²SCAN": "4 O at 1.63 to 1.69 Å", "Bader_charge_in_r²SCAN_e": 3.16, "against": "the line of Si_Hf(0) in the same crystal", "shift_eV": {"r²SCAN": -0.49, "HSE06": -0.51, "PBEsol": -0.47}, "agreement_between_methods": "The three methods agree on the sign. They span 0.04 eV, or 8% of their mean size.", "parts_in_r²SCAN_eV": {"initial_state": -0.54, "screening": 0.05}, "alignment_and_images_included_in_r²SCAN_eV": -0.26, "reference_sites_in_r²SCAN": [{"neighbours": "4 O at 1.64 to 1.73 Å", "Bader_charge_e": 3.15}], "shift_in_r²SCAN_in_a_cell_of_288_sites_eV": -0.5}, {"line": "O 1s", "atom": "O2", "which": "part of the defect itself, on no site of O's own or sharing one", "neighbours_in_r²SCAN": "3 Hf at 2.03 to 2.32 Å and 4 O at 2.42 to 2.63 Å", "Bader_charge_in_r²SCAN_e": -1.28, "against": "the mean line of O's sites in the perfect crystal", "shift_eV": {"r²SCAN": -1.32, "HSE06": -1.36, "PBEsol": -1.24}, "agreement_between_methods": "The three methods agree on the sign. They span 0.12 eV, or 9% of their mean size.", "parts_in_r²SCAN_eV": {"initial_state": -1.14, "screening": -0.18}, "alignment_and_images_included_in_r²SCAN_eV": -0.34, "reference_sites_in_r²SCAN": [{"share": 0.5, "neighbours": "4 Hf at 2.14 to 2.25 Å", "Bader_charge_e": -1.35, "shift_from_the_mean_eV": 0.24}, {"share": 0.5, "neighbours": "3 Hf at 2.04 to 2.14 Å", "Bader_charge_e": -1.29, "shift_from_the_mean_eV": -0.24}], "shift_in_r²SCAN_in_a_cell_of_288_sites_eV": -1.34}, {"line": "Hf 4f", "atom": "Hf9", "which": "the Hf whose bonds the defect changes most, or one of several such, which is on or near a site of its own, 1.9 Å from the nearest part of the defect", "neighbours_in_r²SCAN": "8 O at 2.04 to 2.34 Å", "Bader_charge_in_r²SCAN_e": 2.64, "against": "the line of Hf in the perfect crystal", "shift_eV": {"r²SCAN": -0.52, "HSE06": -0.54, "PBEsol": -0.5}, "agreement_between_methods": "The three methods agree on the sign. They span 0.04 eV, or 8% of their mean size.", "parts_in_r²SCAN_eV": {"initial_state": -0.45, "screening": -0.07}, "alignment_and_images_included_in_r²SCAN_eV": -0.34, "reference_sites_in_r²SCAN": [{"neighbours": "7 O at 2.04 to 2.25 Å", "Bader_charge_e": 2.65}], "shift_in_r²SCAN_in_a_cell_of_288_sites_eV": -0.54}], "structure_in_r²SCAN": {"shape": "One O lies between the sites, with 4 Hf at 2.19 to 2.25 Å and 6 O at 2.41 to 2.68 Å. One O lies between the sites, with 3 Hf at 2.03 to 2.32 Å and 4 O at 2.42 to 2.63 Å. One Si lies 0.64 Å from a 7-fold site of Hf, with 4 O at 1.63 to 1.69 Å. A 3-fold site of O is empty, 1.21 Å from the O, 1.26 Å from the O and 5.02 Å from the Si. The empty site of O is of kind 2 of 2, which has 3 Hf at 2.04 to 2.14 Å in the perfect crystal.", "largest_force_eV_per_Å": 0.03, "triplet_above_the_closed_shell_at_this_structure_and_k_point_eV": 4.59, "nearest_and_most_shifted_atoms": {"columns": "atom, x, y and z (Å from the defect's middle), Bader charge (e), and initial-state shift (eV; Hf 4f, O 1s and Si 2p) from its own site in the perfect crystal, or for one of the defect's own atoms from its reference", "rows": ["O1 -0.339 -0.289 -0.290 -1.32 -0.70", "O2 0.455 0.944 -2.223 -1.28 -1.14", "Si3 -0.196 -1.141 3.629 +3.16 -0.54", "O4 -1.420 -2.109 3.150 -1.48 +0.15", "O5 -0.832 0.216 4.330 -1.50 +0.22", "O6 -0.087 -0.462 2.105 -1.45 +0.20", "O7 0.834 -2.106 4.555 -1.53 +0.20", "Hf8 -1.348 1.395 -1.398 +2.64 -0.20", "Hf9 1.118 -0.989 -1.836 +2.64 -0.45", "Hf10 0.908 1.021 0.937 +2.63 -0.21", "Hf11 -1.789 -1.278 1.081 +2.66 +0.26", "Hf12 1.541 1.092 -4.269 +2.65 -0.33", "O13 0.632 -0.708 -3.979 -1.28 -0.62", "O14 2.321 0.027 -0.238 -1.34 -0.32", "O15 -2.806 0.050 -0.212 -1.33 -0.43", "O16 -0.838 2.120 0.532 -1.32 -0.31", "O17 1.641 0.232 5.205 -1.31 -0.80", "O18 1.604 -2.674 2.088 -1.30 -0.82", "O19 2.289 0.228 2.307 -1.30 -1.09", "O20 1.914 -2.485 -0.449 -1.36 -0.64", "Hf21 2.605 1.537 3.850 +2.64 -0.63"]}, "references": {"Si_Hf(0)": "One Si lies 0.52 Å from a 7-fold site of Hf, with 4 O at 1.64 to 1.73 Å."}, "primitive_cell_Å": ["5.1136 0.0000 -0.0068", "0.0000 5.1816 0.0000", "-0.8647 0.0000 5.2237"], "supercell_matrix": [[-1, 2, -1], [1, 2, 1], [2, -1, -1]], "nearest_image_Å": 12.4}, "run_times": ["r²SCAN relaxation in VASP, with core levels and a triplet's single point, 2 runs (144 to 145 atoms): 533 to 1,160 s each on 16 vCPUs (AMD EPYC, Intel Xeon).", "r²SCAN relaxation of the perfect cell in VASP, with core levels and Bader charges (144 atoms): 341 s on 16 vCPUs (AMD EPYC).", "r²SCAN single point in VASP, and its Bader charges in critic2, 3 runs (144 to 145 atoms): 196 to 274 s each on 16 vCPUs (AMD EPYC, Intel Xeon).", "r²SCAN single points without a core hole and with each, in VASP, from a semilocal warm-up, 4 runs (144 to 145 atoms): 379 to 1,268 s each on 16 vCPUs (AMD EPYC).", "HSE06 single point without a core hole, in VASP, from a semilocal warm-up, 3 runs (144 to 145 atoms): 1,096 to 2,164 s each on 16 vCPUs (AMD EPYC, Intel Xeon).", "HSE06 single point with a core hole, in VASP, from a semilocal warm-up, 7 runs (144 to 145 atoms): 1,254 to 2,290 s each on 16 vCPUs (AMD EPYC, Intel Xeon).", "PBEsol single points without a core hole and with each, in VASP, from a semilocal warm-up, 4 runs (144 to 145 atoms): 199 to 572 s each on 16 vCPUs (AMD EPYC).", "PBEsol single point without a core hole, in VASP, from a semilocal warm-up (144 atoms): 222 s on 16 vCPUs (AMD EPYC).", "r²SCAN relaxation in VASP, with core levels and a triplet's single point, 2 runs (288 to 289 atoms): 2,883 to 3,702 s each on 32 vCPUs (Intel Xeon).", "r²SCAN relaxation of the perfect cell in VASP, with core levels (288 atoms): 740 s on 32 vCPUs (AMD EPYC).", "r²SCAN single points without a core hole and with each, in VASP, from a semilocal warm-up, 4 runs (288 to 289 atoms): 517 to 3,489 s each on 32 vCPUs (AMD EPYC, Intel Xeon)."]}